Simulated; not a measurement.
{"formula": "V2CuSb3", "space_group": "P-4m2", "property": "relaxed structure and formation energy", "method": {"name": "r²SCAN", "program": "dft", "known_error": "On magnetic metals in our tests, it missed measured formation enthalpies by 0.08 eV per atom and volumes by 2% on average. Its competing phases and elements may have used any of our builds. Put on one zero, their energies agreed within 0.13 meV per atom in nine of ten, but about one magnetic run in fifty ended in another state."}, "notes": ["A learned potential took the relaxation's first steps, and DFT finished it. No distortion of lower symmetry was looked for, except any that an order of spins or orbitals brings, so the crystal may be unstable against one.", "The values with spin–orbit coupling rest on a further run, with no atom moved and the spins started along c. All the others leave it out.", "The hull is built from a list of measured and predicted phases of these elements, in the same method. Most of those were relaxed by a learned potential and then loosely by DFT, which in a few left the potential's cell as it was.", "In our tests the cohesive energies of 22 transition metals missed by 0.4 eV per atom on average, and a compound carries its elements' errors in proportion.", "The states at the Fermi level are averaged over about 0.1 eV.", "A label such as Sb1 counts that element's sites, in the structure's order.", "The formation energy is relative to bcc V, fcc Cu and rhombohedral Sb.", "Our list of phases has no other structure of this formula, so none was compared.", "r²SCAN can give a metal moments that are too large, or that the real one lacks, and can choose the wrong order."], "caution": "Some of these results are doubtful; see the notes after them.", "structure": {"cell": {"a": 3.705, "c": 8.063}, "sites": [["V", "2g", 0, 0.5, 0.2619], ["Cu", "1a", 0, 0, 0], ["Sb", "1b", 0.5, 0.5, 0], ["Sb", "2g", 0, 0.5, 0.6201]], "relaxed_in": "r²SCAN", "before_relaxation": {"source": "a calculated one from the Alexandria database", "space_group": "P-4m2", "cell": {"a": 3.717, "c": 8.078}, "sites": [["V", "2g", 0, 0.5, 0.2605], ["Cu", "1a", 0, 0, 0], ["Sb", "1b", 0.5, 0.5, 0], ["Sb", "2g", 0, 0.5, 0.62]]}}, "values": {"formation_energy_eV_per_atom": -0.069, "energy_above_hull_meV_per_atom": 123, "cohesive_energy_eV_per_atom": 3.55, "band_gap_eV": 0.0, "states_at_fermi_level_per_eV_per_atom": 0.23, "unenhanced_sommerfeld_coefficient_mJ_per_K2_per_mol_of_atoms": 0.53, "density_g_per_cm3": 7.96, "volume_Å3_per_atom": 18.44, "magnetic_order": "ferromagnetic", "kind_of_order_is_decided_in_this_method": false, "net_moment_μB_per_formula_unit": 2.11, "formation_energy_with_spin_orbit_eV_per_atom": -0.066, "band_gap_with_spin_orbit_eV": 0.0, "states_at_fermi_level_with_spin_orbit_per_eV_per_atom": 0.23, "dimensions_of_bonding": 3, "is_polar": false, "nearest_neighbours_Å": {"Cu–Sb": 2.62, "V–Sb": 2.79}, "neighbours": {"V": "7 Sb (4 at 2.79, 2 at 2.81 and 1 at 2.89 Å) and 2 Cu at 2.81 Å", "Cu": "4 Sb at 2.62 Å and 4 V at 2.81 Å", "Sb1": "4 Cu at 2.62 Å and 4 V at 2.81 Å", "Sb2": "5 V (4 at 2.79 and 1 at 2.89 Å) and 4 Sb at 3.26 Å"}, "shortest_distances_of_other_pairs_Å": {"V–V": 3.7, "Cu–Cu": 3.7}, "lowest_mixture_of_other_formulas": [{"formula": "V3Sb4", "space_group": "C2/m", "share_of_atoms": 0.778, "formation_energy_eV_per_atom": -0.247, "structure_is_from": "Alexandria"}, {"formula": "Cu", "share_of_atoms": 0.167}, {"formula": "Sb", "share_of_atoms": 0.056}], "energy_above_that_mixture_meV_per_atom": 123}, "notes_on_the_results": {"notes": ["The magnetic order is undecided, since the lowest states are too close to rank with confidence."]}, "run_times": {"relaxation_and_ground_state": ["The learned potential PET-OMat, first guess at the structure, which DFT may not use (6 atoms): 10 s on 4 vCPUs (Intel Xeon).", "r²SCAN single point, 12 runs: from 8 s (6 atoms, 100 k-points, spin-polarised) to 34 s (12 atoms, 150 k-points, spin-polarised, light settings) on 4 vCPUs (AMD EPYC), summing to 3.8 min.", "r²SCAN single point, 5 runs (spin-polarised): from 15 s (12 atoms, 392 k-points) to 33 s (24 atoms, 96 k-points, light settings) on 16 vCPUs (AMD EPYC), summing to 2.0 min.", "r²SCAN relaxation, 3 runs (spin-polarised, 5 steps): from 14 s (6 atoms, 384 k-points) to 37 s (12 atoms, 245 k-points) on 16 vCPUs (AMD EPYC), summing to 67 s.", "r²SCAN single point with band energies (6 atoms, 784 k-points, bands at 198 k-points, spin-polarised): 16 s on 16 vCPUs (AMD EPYC).", "r²SCAN single point with density of states (6 atoms, 216 k-points, 1,728-point k-mesh for the density of states, spin-polarised): 32 s on 4 vCPUs (AMD EPYC).", "r²SCAN+SOC single point with density of states (6 atoms, 216 k-points, 1,728-point k-mesh for the density of states): 22 s on 16 vCPUs (AMD EPYC).", "Together these used 78 vCPU-minutes."]}}